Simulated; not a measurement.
{"formula": "CaBrCl", "space_group": "P2_1/m", "property": "band gap", "method": {"name": "HSE06, without phonons or spin–orbit coupling, but for the values that name the coupling", "program": "dft"}, "notes": ["Coordinates of k are in the reciprocal axes of the conventional cell."], "values": {"band_gap_eV": 5.97, "gap_type": "indirect, but nearly direct", "valence_top_at": "Γ", "conduction_bottom_at": "zone-boundary point k = (0.5, 0.5, −0.5)", "least_direct_gap_eV": 5.99, "least_direct_gap_at": "Γ", "band_gap_with_spin_orbit_eV": 5.9}, "structure": {"cell": {"a": 6.543, "b": 4.161, "c": 7.212, "beta": 112.73}, "sites": [["Ca", "2e", 0.0023, 0.25, 0.2569], ["Br", "2e", 0.258, 0.25, 0.0084], ["Cl", "2e", 0.7708, 0.25, 0.5041]], "relaxed_in": "r²SCAN+rVV10", "starting_structure": "a calculated one from the Alexandria database"}, "ground_state": {"method": "r²SCAN+rVV10", "program": "dft", "energy_above_hull_meV_per_atom": 18, "band_gap_eV": 5.1, "magnetic_order": "none"}, "notes_on_the_results": {"notes": ["The gap with spin–orbit coupling is HSE06's, less the 0.07 eV that the coupling takes from the gap in r²SCAN on this structure."], "on_the_method": {"known_error": "In our tests on ten ionic halides to which it gave 4 to 6 eV, HSE06 was 1.1 to 2.6 eV narrower than the measured band gap."}}, "run_times": {"this_property": ["HSE06 single point with band energies (6 atoms, 45 k-points, bands at 6 k-points): 11 s on 16 vCPUs (Intel Xeon).", "r²SCAN single point, 2 runs (6 atoms): 6 s (48 k-points) and 14 s (200 k-points) on 4 vCPUs (Intel Xeon).", "r²SCAN single point with band energies, 4 runs (6 atoms, 48 k-points): from 9 s (bands at 19 k-points) to 16 s (bands at 120 k-points) on 4 vCPUs (Intel Xeon), summing to 44 s.", "r²SCAN+SOC single point with band energies (6 atoms, 48 k-points, with a search for the band edges over many further k-points): 8 s on 16 vCPUs (Intel Xeon).", "Together these used 9.3 vCPU-minutes.", "Of these, the runs added for a study of the band edges with spin–orbit coupling (methods run: r²SCAN, r²SCAN+SOC) used 6.4 vCPU-minutes.", "A calculation may also rest on runs that weren't added for it."]}}